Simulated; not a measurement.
{"formula": "Ag4GeP10", "space_group": "R3m", "property": "optical response and colour of a metal", "method": {"name": "r²SCAN", "program": "dft", "known_error": "In our tests on 21 metals, its reflectance near 633 nm missed the measured one by 4 percentage points in the median, but by 19 to 28 in copper, TiN and AuAl₂, and in an earlier test by 38 in VN."}, "notes": ["The spectrum is that of independent particles, without local fields or spin–orbit coupling. The free electrons' damping isn't calculated, but taken as 0.1 eV. The transitions between bands are smeared by 0.1 eV, and their lifetimes, which would smooth peaks and dips, are left out.", "A reflectance is a flat surface's at normal incidence, and the colour is that of its mirror reflection in daylight. They and ε are means over polarisations. The film is free-standing and has that mean ε, and the sunlight is AM1.5G. The sphere is far smaller than the wavelength, and a value for a range is a mean over photon energy.", "r²SCAN puts the filled d bands of Ag too high, so any transitions from them begin too low, in a true metal by some tenths of an eV.", "The lowest plasmon is taken as the first energy at which ε₁ rises through zero with an ε₂ under 2, or under 5 if that zero is sharp. The strongest peak of energy loss can lie far higher. Over 8 eV ε₁ often grazes zero, so the plasmon can be many eV wide, and another zero could have counted. Its energy hasn't been tested against measurement."], "values": {"unscreened_plasma_energy_of_free_electrons_eV": 1.48, "least_unscreened_plasma_energy_over_polarisations_eV": 1.28, "polarisation_of_plasmon_and_onset": "across c", "lowest_plasmon_eV": 17.53, "interband_onset_eV": 0.48, "reflectance_percent": {"450 nm": 37, "550 nm": 37, "633 nm": 36, "650 nm": 36}, "permittivity_at_633_nm": {"ε1": 14, "ε2": 7.1}, "interband_ε2": {"0.5 eV": 0.69, "0.75 eV": 0.72, "1 eV": 2.0, "1.25 eV": 3.8, "1.5 eV": 8.2, "2 eV": 7.4, "3 eV": 10, "5 eV": 13}, "colour_CIELAB": {"L*": 68, "a*": -1, "b*": 0, "C*": 1}, "sunlight_absorbed_by_an_opaque_piece_percent": 63, "daylight_through_a_10_nm_film_percent": 39, "width_of_hyperbolic_range_eV": 0.0, "absorption_of_a_small_sphere_in_water_um2_per_um3": {"400 to 700 nm": 6.5, "700 to 1350 nm": 2.2}, "mean_interband_ε2_from_800_to_2500_nm": 3.0}, "structure": {"cell": {"a": 7.408, "c": 18.651}, "sites": [["Ag", "3a", 0, 0, 0], ["Ag", "9b", 0.1318, 0.8682, 0.4638], ["Ge", "3a", 0, 0, 0.5884], ["P", "3a", 0, 0, 0.1298], ["P", "9b", 0.1583, 0.8417, 0.3274], ["P", "9b", 0.1732, 0.8268, 0.8329], ["P", "9b", 0.1738, 0.8262, 0.9493]], "relaxed_in": "r²SCAN", "starting_structure": "a calculated one, made by putting other elements into a structure from the Materials Project or the Crystallography Open Database and relaxing it with the learned potential PET-OMat"}, "ground_state": {"method": "r²SCAN", "program": "dft", "energy_above_hull_meV_per_atom": 32, "magnetic_order": "none"}, "notes_on_the_results": {"notes": ["The free electrons' plasma energy is 1.48 eV (1.6 across c and 1.3 along c). The plasmon is given for light polarised across c, where the crystal conducts best. That polarisation's ε₁ first rises through zero at 0.39 eV, but with an ε₂ of 4.7 that is too damped to count as a plasmon. With such a loss a zero counts only if its width is under a fifth of its energy, and this one's width is 0.13 eV, which depends on the assumed damping. The lowest zero that is sharp, or has little loss, is the plasmon at 17.53 eV.", "Up to 8 eV, the mean ε₂ of the transitions between bands has a local peak of 17 at 3.6 eV. For light polarised across c, the ε₂ of the transitions between bands first reaches 1 at 0.48 eV. A clear window, in which it stays under 1 just above the plasmon, is looked for only where the plasmon lies under 5 eV.", "At 633 nm, depending on the polarisation, it reflects 35% across c and 39% along c, a contrast of 5 points by the unrounded values.", "The absorption of a small sphere of it in water has no strong, clear peak between 0.5 and 5 eV, but rises to 42 μm² per μm³ by 5 eV. The sphere's plasmon needs ε₁ near −3.5 and a small ε₂.", "From 4.75 eV to 4.81 eV, ε₁ is negative for one polarisation and positive for another, and that is the widest of several such stretches. But to count as hyperbolic it has to be larger in size than ε₂ in both, and no such range is 0.05 eV wide. Within that stretch it comes nearest at 4.78 eV, where ε is −0.26 + 14i across c and 0.20 + 14i along c."]}, "run_times": {"this_property": ["r²SCAN single point with independent-particle optics (15 atoms, 6×6×6 k-mesh, 85 empty bands): 70 min on 4 vCPUs (AMD EPYC)."]}}